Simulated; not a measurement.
{"formula": "CuAu3", "space_group": "Pm-3m", "property": "shifts of the vibrations at Γ with pressure", "method": {"name": "harmonic modes at Γ, from force constants by perturbation theory in r²SCAN, in cells with 2% less and more volume, with the shape and atoms relaxed", "program": "The DFT code, with our own scripts for the modes and their slopes", "known_error": "In our only test on a metal, Sb, the slope was nearly twice the measured one, while in 14 insulators without moments, half of 62 measured slopes, all under 10 cm⁻¹ per GPa, were met within 0.4."}, "notes": ["A Grüneisen parameter is −d ln ν/d ln V, and a slope is that times the frequency over the bulk modulus, both at zero pressure and 0 K.", "In our tests, two codes' Grüneisen parameters differed by up to 0.15 for lines above 170 cm⁻¹, and mostly by up to 0.4 for those from 90 to 150, and none under 90 was compared. For a line near 90 cm⁻¹ that pressure softens fast, they were −5.9 and −4.4.", "The k-points can move a metal's low modes far: in our tests a denser mesh raised one by half in one metal, and made a large imaginary one real in another.", "The values leave out spin–orbit coupling.", "The remaining notes are on the crystal's structure and ground state.", "A real form can lie above another if it is made at high pressure or temperature. DFT can also misrank two forms, as r²SCAN puts rutile above anatase, and hcp Co above bcc."], "caution": "Some of these results are doubtful; see the notes after them.", "structure": {"cell": {"a": 4.01}, "sites": [["Cu", "1a", 0, 0, 0], ["Au", "3c", 0, 0.5, 0.5]], "relaxed_in": "r²SCAN", "starting_structure": "a measured one from the Crystallography Open Database"}, "values": {"highest_mode_slope_cm-1_per_GPa": 3.0, "highest_mode_gruneisen_parameter": 2.9, "least_gruneisen_parameter_of_modes_from_50_cm-1": 2.9, "modes": [{"frequency_cm-1": 80, "symmetry": "T2u", "allowed_in": "neither Raman nor infrared", "gruneisen_parameter": 3.3, "slope_cm-1_per_GPa": 1.7, "kinetic_energy_and_motion": "Au 100%"}, {"frequency_cm-1": 104, "symmetry": "T1u", "allowed_in": "infrared", "gruneisen_parameter": 3.7, "slope_cm-1_per_GPa": 2.5, "kinetic_energy_and_motion": "Cu 77%, Au 23%"}, {"frequency_cm-1": 157, "symmetry": "T1u", "allowed_in": "infrared", "gruneisen_parameter": 2.9, "slope_cm-1_per_GPa": 3.0, "kinetic_energy_and_motion": "Au 87%"}], "bulk_modulus_GPa": 155}, "ground_state": {"method": "r²SCAN", "program": "dft", "energy_above_hull_meV_per_atom": 13, "magnetic_order": "none"}, "notes_on_the_results": {"notes": ["If it's really a metal, free electrons largely hide the infrared lines.", "A separate calculation of its harmonic spectrum, by frozen waves, found no imaginary mode at its own wavevectors.", "The remaining notes are on the crystal's structure and ground state.", "Another structure of this formula, one from Alexandria in space group P4/mmm, lies 10 meV per atom below the crystal."]}, "run_times": {"this_property": ["r²SCAN relaxation in a fixed cell, 3 runs (4 atoms, 3,456 k-points, 1 step): 10 s each on 4 vCPUs (AMD EPYC), summing to 30 s.", "r²SCAN DFPT Γ-point phonons with their ground state, 3 runs (4 atoms, 3,456 k-points): 2.8 to 3.0 min each on 16 vCPUs (AMD EPYC), summing to 8.8 min.", "Together these used 2.4 vCPU-hours."]}}